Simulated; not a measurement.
{"formula": "Cs2AgPtO4", "space_group": "Amm2", "property": "band gap", "method": {"name": "HSE06, without phonons or spin–orbit coupling", "program": "dft", "known_error": "In our one test on a magnet of a 4d or 5d metal HSE06's gap was about 2 eV wider than the measured one, and in 44 magnetic insulators of 3d metals it missed by 0.7 eV on average."}, "notes": ["Whether the gap is direct is judged in the zone of the magnetic cell, which is twice as large as the crystal's primitive cell and folds its bands.", "Spin–orbit coupling, which is left out, may change this gap.", "The remaining notes are on the crystal's structure and ground state.", "The magnetic orders were compared without spin–orbit coupling, which is strong on Pt, and can change which is lowest.", "r²SCAN can choose the wrong magnetic order, or give one to a crystal that really has none."], "caution": "Some of these results are doubtful; see the notes after them.", "values": {"band_gap_eV": 1.33, "gap_type": "indirect", "least_direct_gap_eV": 1.41, "band_gap_with_spin_orbit_eV": null, "sizes_of_the_largest_moments_within_atomic_spheres_μB": {"Pt": 0.45, "O": 0.11}}, "structure": {"cell": {"a": 6.047, "b": 5.171, "c": 12.482}, "sites": [["Cs", "2a", 0, 0, 0], ["Cs", "2b", 0.5, 0, 0.3836], ["Ag", "2a", 0, 0, 0.6943], ["Pt", "2b", 0.5, 0, 0.6892], ["O", "4c", 0.2454, 0, 0.5885], ["O", "4c", 0.2541, 0, 0.7956]], "relaxed_in": "r²SCAN", "starting_structure": "a calculated one from the Open Quantum Materials Database"}, "ground_state": {"method": "r²SCAN", "program": "dft", "energy_above_hull_meV_per_atom": 73, "band_gap_eV": 0.18, "band_gap_with_spin_orbit_eV": 0.17, "magnetic_order": "antiferromagnetic"}, "notes_on_the_results": {"notes": ["HSE06 can hold up moments and open a false gap in a compound of a 4d or 5d metal that is really a metal, as many ruthenates and molybdates are.", "HSE06 with spin–orbit coupling isn't set up here for magnets. The change that the coupling makes in r²SCAN would leave a gap of 1.32 eV, but what it does to this partly filled shell there needn't hold in HSE06."]}, "run_times": {"this_property": ["HSE06 single point with band energies, 2 runs (16 atoms, 24 k-points, spin-polarised): 82 s (bands at 1 k-point) and 4.3 min (bands at 4 k-points) on 16 vCPUs (Intel Xeon)."]}}